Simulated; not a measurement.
{"formula": "Na2Pb(CO3)2", "space_group": "R-3", "property": "band gap", "method": {"name": "HSE06, without phonons or spin–orbit coupling, but for the values that name the coupling", "program": "dft", "known_error": "In our tests on 56 compounds of Tl, Pb or Bi, HSE06 without spin–orbit coupling missed the measured gap by 0.5 eV on average, and was usually too wide."}, "notes": ["The change that spin–orbit coupling makes to the gap is from HSE06 made self-consistent with it.", "In our tests on 16 gaps under 4 eV, HSE06 with the coupling was 0.2 eV narrower than measured on average, and it can be 1 eV narrower in an ionic crystal.", "Coordinates of k are in the reciprocal axes of the conventional cell."], "structure": {"cell": {"a": 5.106, "c": 18.986}, "sites": [["Na", "6c", 0, 0, 0.1825], ["Pb", "3a", 0, 0, 0], ["C", "6c", 0, 0, 0.4241], ["O", "18f", 0.0245, 0.264, 0.5755]], "relaxed_in": "r²SCAN", "starting_structure": "a calculated one, made by putting other elements into a structure from the Materials Project or the Crystallography Open Database and relaxing it with the learned potential PET-OMat"}, "values": {"band_gap_eV": 4.73, "gap_type": "indirect", "valence_top_at": "zone-boundary point k = (0, 0.5, 1)", "conduction_bottom_at": "zone-boundary point k = (0.5, 0, 0.5)", "least_direct_gap_eV": 4.91, "least_direct_gap_at": "zone-boundary point k = (0.5, 0, 0.5)", "band_gap_with_spin_orbit_eV": 4.39, "least_direct_gap_with_spin_orbit_eV": 4.57}, "ground_state": {"method": "r²SCAN", "program": "dft", "energy_above_hull_meV_per_atom": 27, "band_gap_eV": 3.82, "band_gap_with_spin_orbit_eV": 3.49, "magnetic_order": "none"}, "run_times": {"this_property": ["HSE06 single point with band energies, 2 runs (11 atoms): 12 s (49 k-points, bands at 3 k-points) and 13 s (25 k-points, bands at 2 k-points) on 16 vCPUs (Intel Xeon).", "HSE06+SOC single point with band energies (11 atoms, 25 k-points, bands at 2 k-points): 89 s on 16 vCPUs (Intel Xeon).", "Together these used 30 vCPU-minutes."]}}